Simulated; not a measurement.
{"formula": "Zr6SnO2F22", "space_group": "P6_3mc", "property": "relaxed structure and formation energy", "method": {"name": "r²SCAN", "program": "dft", "known_error": "On oxides and halides in our tests, it missed measured formation enthalpies by 0.07 eV per atom and volumes by 1% on average. Its competing phases and elements may have used any of our builds. Put on one zero, their energies agreed within 0.13 meV per atom in nine of ten, but about one magnetic run in fifty ended in another state."}, "notes": ["A learned potential took the relaxation's first steps, and DFT finished it. No distortion of lower symmetry was looked for, except any that an order of spins or orbitals brings, so the crystal may be unstable against one.", "The values with spin–orbit coupling rest on a further run, with no atom moved. All the others leave it out.", "The hull is built from a list of measured and predicted phases of these elements, in the same method. Most of those were relaxed by a learned potential and then loosely by DFT, which in a few left the potential's cell as it was.", "In our tests the cohesive energies of 22 transition metals missed by 0.4 eV per atom on average, and a compound carries its elements' errors in proportion.", "A label such as Zr1 counts that element's sites, in the structure's order.", "Our list of phases has no other structure of this formula, so none was compared.", "The gap of a halide in r²SCAN is typically 25 to 35% too narrow, by our tests."], "structure": {"cell": {"a": 7.523, "c": 15.047}, "sites": [["Zr", "6c", 0.1717, 0.8283, 0], ["Zr", "6c", 0.18, 0.82, 0.2771], ["Sn", "2b", "1/3", "2/3", 0.6166], ["O", "2b", "1/3", "2/3", 0.3075], ["O", "2b", "1/3", "2/3", 0.9838], ["F", "2a", 0, 0, 0.4331], ["F", "6c", 0.1131, 0.8869, 0.7454], ["F", "6c", 0.1231, 0.8769, 0.5527], ["F", "6c", 0.1967, 0.8033, 0.1388], ["F", "6c", 0.4873, 0.5127, 0.5362], ["F", "6c", 0.4969, 0.5031, 0.7408], ["F", "12d", 0.0021, 0.3308, 0.3903]], "relaxed_in": "r²SCAN", "before_relaxation": {"source": "a guess, made by putting other elements into another crystal's structure, and relaxing or resizing it with learned potentials", "space_group": "P6_3mc", "cell": {"a": 7.514, "c": 15.045}, "sites": [["Zr", "6c", 0.1716, 0.8284, 0], ["Zr", "6c", 0.1801, 0.8199, 0.2767], ["Sn", "2b", "1/3", "2/3", 0.6144], ["O", "2b", "1/3", "2/3", 0.3086], ["O", "2b", "1/3", "2/3", 0.9827], ["F", "2a", 0, 0, 0.4357], ["F", "6c", 0.1128, 0.8872, 0.745], ["F", "6c", 0.1235, 0.8765, 0.5544], ["F", "6c", 0.1977, 0.8023, 0.1384], ["F", "6c", 0.487, 0.513, 0.5348], ["F", "6c", 0.4966, 0.5034, 0.7403], ["F", "12d", 0.0015, 0.3289, 0.3898]]}}, "values": {"formation_energy_eV_per_atom": -3.864, "energy_above_hull_meV_per_atom": 0, "cohesive_energy_eV_per_atom": 5.88, "band_gap_eV": 5.17, "gap_is_direct": true, "least_direct_gap_eV": 5.17, "density_g_per_cm3": 5.03, "volume_Å3_per_atom": 11.9, "magnetic_order": "none", "formation_energy_with_spin_orbit_eV_per_atom": -3.863, "band_gap_with_spin_orbit_eV": 5.16, "least_direct_gap_with_spin_orbit_eV": 5.16, "dimensions_of_bonding": 3, "is_polar": true, "nearest_neighbours_Å": {"Zr–O": 2.05, "Zr–F": 2.07, "Sn–F": 2.34, "F–F": 2.41}, "neighbours": {"Zr1": "8 F at 2.07 to 2.45 Å and 1 O at 2.12 Å", "Zr2": "1 O at 2.05 Å and 7 F (1 at 2.09, 4 at 2.11 and 2 at 2.18 Å)", "Sn": "9 F (3 at 2.34, 3 at 2.83 and 3 at 2.90 Å) [SnF₃ trigonal pyramid; 3 more F at 3.46 Å]", "O1": "3 Zr at 2.05 Å", "O2": "3 Zr at 2.12 Å", "F1": "3 F at 2.41 Å and 3 Zr at 2.45 Å", "F2, F3 and F7": "2 Zr at 2.07 to 2.15 Å (129 to 152° apart)", "F4": "2 Zr at 2.09 and 2.11 Å (165° apart)", "F5": "2 Zr at 2.30 Å and 1 Sn at 2.34 Å", "F6": "2 Zr at 2.18 Å (105° apart) and 1 Sn at 2.83 Å"}, "shortest_distances_of_other_pairs_Å": {"Zr–Zr": 3.46}, "lowest_mixture_of_other_formulas": [{"formula": "ZrF4", "space_group": "P2_1/c", "share_of_atoms": 0.645, "formation_energy_eV_per_atom": -4.045, "structure_is_from": "the Materials Project"}, {"formula": "Zr3SnO4F6", "space_group": "Fm-3m", "share_of_atoms": 0.226, "formation_energy_eV_per_atom": -3.585, "structure_is_by_analogy": true}, {"formula": "ZrSnF6", "space_group": "P2/c", "share_of_atoms": 0.129, "formation_energy_eV_per_atom": -3.434}], "energy_above_that_mixture_meV_per_atom": -1}, "notes_on_the_results": {"notes": ["Through its 1 O and 8 F, Zr1 shares edges with 4 Zr and 2 Sn, and corners with 3 Zr. Through its 1 O and 7 F, Zr2 shares edges with 2 Zr, and corners with 5 Zr and 2 Sn. Through its 9 F, Sn shares edges with 6 Zr, and corners with 6 Zr.", "The formation energy is relative to ω-Zr (lower in r²SCAN than its usual form), grey Sn, O₂ molecules and F₂ molecules.", "The relaxed crystal is itself among the listed phases, one built by analogy with a form of PbZr₆O₂F₂₂.", "No moments survive from a start with parallel spins.", "The band gap is direct, at a point near k = (0.5, 0, 0.33). The valence bands are as high at K, to within 0.01 eV. Here k is in the reciprocal axes of the conventional cell."]}, "run_times": {"relaxation_and_ground_state": ["The learned potential PET-MAD, first guess at the structure, which DFT may not use (62 atoms): 24 s on 4 vCPUs (AMD EPYC).", "r²SCAN single point, 2 runs (62 atoms): 22 s (75 k-points) and 25 s (18 k-points, spin-polarised) on 16 vCPUs.", "r²SCAN single point (62 atoms, 18 k-points): 38 s on 4 vCPUs (AMD EPYC).", "r²SCAN relaxation (62 atoms, 18 k-points, 5 steps): 21 s on 16 vCPUs (AMD EPYC).", "r²SCAN single point with band energies, 3 runs (62 atoms, 18 k-points): from 22 s (bands at 9 k-points) to 34 s (bands at 28 k-points) on 16 vCPUs, summing to 84 s.", "r²SCAN+SOC single point with band energies (62 atoms, 18 k-points, bands at 12 k-points): 98 s on 16 vCPUs (AMD EPYC).", "Together these used 71 vCPU-minutes."]}}